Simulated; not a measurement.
{"formula": "ScZr2Co3", "space_group": "P-3m1", "property": "orbital make-up of the electronic states", "method": {"name": "r²SCAN, with Löwdin's projections of the states", "program": "our DFT code", "known_error": "In our tests on 61 crystals, our DFT code and VASP agreed within 0.05 eV on a centre and 1 point on a share nine times in ten, but another choice of orbitals often changes a share by 10 to 60% of itself, and typically moves a centre by 0.1 eV, or by 0.3 for an early metal's d and 0.7 for a metal's p."}, "notes": ["Our DFT code projects the states on free atoms' orbitals, made orthogonal by Löwdin's method, and our own script averages over energy, so counts and shares are approximate.", "A shell's centre is the mean energy of the middle 80% of its filled states, over all its element's atoms, and its marks are the means around their 10% and 90% points. Its count includes its share of the bonds, so a formally empty shell has one too.", "Energies are from the Fermi level, and states are counted down to −12 eV, or −17 for Sc 3d and Zr 4d. A shell may have gaps between its marks, so its centre is a mean and needn't be a level. Weight in a distant band can pull a mark far out, and the centre too.", "Densities of states are of both spins, and are converged to about 5%, except beside narrow peaks and in dips. Those at the Fermi level are averaged over about 0.1 eV, so beside a steep edge they take in its tail.", "The rest of the states lies in shells that aren't named, such as most elements' outer s, or in no orbital, as between the atoms. Most metals' empty p shells aren't projected on, so their neighbours' counts and shares take in part of that weight.", "The d shell of Sc is wide enough to take in part of the neighbours' states, so its weight in the filled states and at the Fermi level can be too high.", "The remaining notes are on the crystal's structure and ground state.", "r²SCAN can give a metal moments that are too large, or that the real one lacks, and can choose the wrong order."], "structure": {"cell": {"a": 4.508, "c": 11.044}, "sites": [["Sc", "2d", "1/3", "2/3", 0.1648], ["Zr", "1a", 0, 0, 0], ["Zr", "1b", 0, 0, 0.5], ["Zr", "2d", "1/3", "2/3", 0.6714], ["Co", "2c", 0, 0, 0.2518], ["Co", "2d", "1/3", "2/3", 0.419], ["Co", "2d", "1/3", "2/3", 0.9174]], "relaxed_in": "r²SCAN", "starting_structure": "a calculated one from the Alexandria database"}, "values": {"filled_shells": {"Sc 3d": {"electrons_per_atom": 1.9, "centre_eV": -2.02, "lower_mark_eV": -3.8, "upper_mark_eV": -0.7}, "Zr 4d": {"electrons_per_atom": 3.2, "centre_eV": -2.34, "lower_mark_eV": -4.0, "upper_mark_eV": -0.7}, "Co 3d": {"electrons_per_atom": 7.8, "centre_eV": -2.22, "lower_mark_eV": -3.5, "upper_mark_eV": -1.1}}, "states_at_the_fermi_level_per_eV_per_atom": 0.42, "mean_states_per_eV_per_atom_in_ranges_from_the_fermi_level": {"−1.5 to 0 eV": 0.99, "−0.3 to 0 eV": 0.44, "0 to 0.3 eV": 0.45, "0 to 1.5 eV": 0.82}, "shares_at_the_fermi_level_percent": {"Zr 4d": 41, "Co 3d": 20, "Sc 3d": 11, "the rest": 28}, "states_at_the_fermi_level_per_eV_per_atom_of_its_element": {"Sc 3d": 0.28, "Zr 4d": 0.51, "Co 3d": 0.17}}, "ground_state": {"method": "r²SCAN", "program": "our DFT code", "energy_above_hull_meV_per_atom": 0, "magnetic_order": "ferromagnetic"}, "notes_on_the_results": {"notes": ["Within 1.5 eV of the Fermi level the density of states, per eV and atom and averaged over about 0.1 eV, is highest (1.93) at +1.35 eV. Within 1.5 eV of the Fermi level it is lowest (0.42) at +0.05 eV."]}, "run_times": {"this_property": ["Our DFT code, r²SCAN single point with density of states (12 atoms, 324 k-points, 1,734-point k-mesh for the density of states, spin-polarised): 77 s on 16 vCPUs (AMD EPYC)."]}}